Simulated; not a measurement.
{"formula": "Bi4Se3", "space_group": "R-3m", "property": "lattice thermal conductivity", "of": {"temperature_K": 300}, "method": {"name": "the phonons' Boltzmann equation with three-phonon, four-phonon and isotope scattering but none by electrons, and wave-like tunnelling between branches, on forces from r²SCAN+rVV10", "program": "The DFT code, phono3py 4.13 and FourPhonon 1.3, with our own scripts for the force constants", "known_error": "In our test of r²SCAN+rVV10 near 300 K on 14 crystals of layers or chains, and none of molecules, it was typically a factor of 1.4 from the measured value, and mostly too high. None of those was a metal or a magnet, or held hydrogen."}, "notes": ["The conductivity is a mean over directions, for the perfect lattice as it is at 0 K, whether or not that survives to this temperature.", "The force constants were fitted to the forces in 114 randomly displaced supercells, without the long-range forces of Born charges, which need a gap.", "Across weak bonds the value is the least sure: in three layered crystals, other random supercells moved it by 11 to 24%, and the ratio of the best direction to the worst by up to 37%.", "The strongest bonds set the cubic forces' share, which says little of a loosely held atom.", "The carriers' medians are weighted by the heat that each mode carries, and that of the free path needn't be the product of the other two. These medians follow whichever modes still carry the heat, so more scattering can raise them.", "The carriers' speed along a direction is only its part that way, and the figures that name no direction are of the mean.", "Branches are counted from the lowest at each wavevector.", "The phonons' mesh has 1,521 wavevectors, and a listed mode's share of the heat is that of all its equivalent wavevectors together. The modes nearest Γ also stand for the longer waves that the mesh misses, so their shares, and those of the lowest frequencies, depend on the mesh.", "Tunnelling between branches is in the conductivity, and is left out of the shares of the heat and of the medians. Tunnelling isn't calculated again for any figure in grains, with one isotope or without four-phonon scattering.", "The grains' walls are taken to scatter every phonon.", "The heat capacity and the diffusivity too are the vibrations' alone.", "The supercells' electrons are smeared by 0.2 eV, which weakens any anomaly that comes from the Fermi surface.", "Wavevectors q are in the reciprocal axes of the conventional cell.", "The vibrations are calculated without spin–orbit coupling, which can shift them with such heavy atoms."], "caution": "Some of these results are doubtful; see the notes after them.", "structure": {"cell": {"a": 4.269, "c": 40.78}, "sites": [["Bi", "6c", 0, 0, 0.1456], ["Bi", "6c", 0, 0, 0.2879], ["Se", "3a", 0, 0, 0], ["Se", "6c", 0, 0, 0.4156]], "relaxed_in": "r²SCAN+rVV10", "starting_structure": "a measured one from the Crystallography Open Database"}, "values": {"conductivity_W_per_m_K": 1.5, "conductivity_by_axis_W_per_m_K": {"a": 2.0, "b": 2.0, "c": 0.58}, "isotopically_pure_conductivity_W_per_m_K": 1.5, "conductivity_in_100_nm_grains_W_per_m_K": 1.2, "lattice_thermal_diffusivity_mm2_per_s": 1.2, "isochoric_heat_capacity_MJ_per_m3_K": 1.33, "heat_carriers": {"median_free_path_nm": 17, "median_speed_km_per_s": 1.1, "median_lifetime_ps": 17, "percent_of_heat_capacity_that_carries_half_the_heat": 3.2}, "heat_carriers_along_the_best_direction": {"median_speed_km_per_s": 0.87, "median_lifetime_ps": 15, "percent_of_heat_capacity_that_carries_half_the_heat": 2.5}, "heat_carriers_along_the_worst_direction": {"median_speed_km_per_s": 0.84, "median_lifetime_ps": 27, "percent_of_heat_capacity_that_carries_half_the_heat": 0.28}, "frequency_below_which_heat_is_carried_cm-1": {"50%": 30, "90%": 71}, "percent_of_heat_by_frequency_cm-1": {"0 to 20": 25, "20 to 40": 50, "40 to 60": 13, "60 to 80": 4, "80 to 100": 3, "100 to 120": 3, "over 120": 3}, "percent_of_heat_by_branch": {"1": 20, "2": 24, "3": 18, "4": 8, "5": 8, "6": 5, "7 to 21": 16}, "modes_that_carry_the_most_heat": [{"branch": 3, "at": "q = (0, 1/13, 1/3)", "equivalent_wavevectors": 6, "frequency_cm-1": 20, "speed_km_per_s": 2.6, "lifetime_ps": 47, "percent_of_heat": 3.3}, {"branch": 3, "at": "q = (1/13, 0, 0)", "equivalent_wavevectors": 6, "frequency_cm-1": 20, "speed_km_per_s": 2.9, "lifetime_ps": 27, "percent_of_heat": 2.6}, {"branch": 2, "at": "q = (1/13, 0, 1/3)", "equivalent_wavevectors": 6, "frequency_cm-1": 10, "speed_km_per_s": 1.4, "lifetime_ps": 85, "percent_of_heat": 1.8}, {"branch": 2, "at": "q = (1/13, 0, 0)", "equivalent_wavevectors": 6, "frequency_cm-1": 11, "speed_km_per_s": 1.7, "lifetime_ps": 45, "percent_of_heat": 1.6}, {"branch": 3, "at": "q = (0, 0, 1/3)", "equivalent_wavevectors": 2, "frequency_cm-1": 6, "speed_km_per_s": 2.1, "lifetime_ps": 240, "percent_of_heat": 1.3}, {"branch": 4, "at": "q = (0, 1/13, 2/3)", "equivalent_wavevectors": 6, "frequency_cm-1": 22, "speed_km_per_s": 2.3, "lifetime_ps": 29, "percent_of_heat": 1.2}, {"branch": 1, "at": "q = (1/13, 0, 1/3)", "equivalent_wavevectors": 6, "frequency_cm-1": 9, "speed_km_per_s": 1.4, "lifetime_ps": 59, "percent_of_heat": 1.2}, {"branch": 1, "at": "q = (1/13, 0, 0)", "equivalent_wavevectors": 6, "frequency_cm-1": 10, "speed_km_per_s": 1.6, "lifetime_ps": 36, "percent_of_heat": 1.2}], "heat_capacity_weighted_anharmonic_linewidth_percent_of_frequency": 3.2, "cubic_forces_at_classical_thermal_displacements_percent_of_harmonic": 21, "four_phonon_percent_of_heat_carrying_phonons_scattering": 12, "tunnelling_percent_of_conductivity": 8}, "ground_state": {"method": "r²SCAN+rVV10", "program": "dft", "energy_above_hull_meV_per_atom": 5, "magnetic_order": "none"}, "notes_on_the_results": {"notes": ["In r²SCAN+rVV10 the crystal has no gap, or one of under 0.1 eV. Heat that electrons carry, which is most of a good metal's, is left out, and so is their scattering of phonons. In our test, InAs, InSb and black phosphorus, whose calculated gaps are under 0.1 eV, came within 13% of their measured conductivities. Cu, TiC and θ-TaN came within 15% of the lattice's part in published calculations that have that scattering, but W was 4 times as high. Al was about 2 to 3.5 times as high as published even without it.", "The conductivity would be 17% higher without four-phonon scattering, and 4% lower in the relaxation-time approximation.", "Our own correction for the longest sound waves, which phono3py's mesh samples poorly, gives 6% of the conductivity.", "A separate calculation of its harmonic spectrum, by frozen waves, found no imaginary mode at its own wavevectors.", "The remaining notes are on the crystal's structure and ground state.", "The ground state's bands, in r²SCAN+rVV10, touch or overlap only slightly, and that functional can close a real gap."]}, "run_times": {"this_property": ["Drawing of randomly displaced supercells: 1 s on 4 vCPUs (AMD EPYC).", "r²SCAN+rVV10 single point, 118 runs: from 16 s (21 atoms, 32 k-points) to 2.2 min (35 atoms, 24 k-points) on 16 vCPUs, summing to 95 min.", "phono3py and FourPhonon, phonon Boltzmann transport with three-phonon scattering and randomly sampled four-phonon processes, after a fit of force constants to given forces (7 atoms, 1,521 three-phonon q-points): 3.7 min on 16 vCPUs (AMD EPYC).", "Together these used 26 vCPU-hours."]}}